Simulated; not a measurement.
{"formula": "NpO2F2", "space_group": "R-3m", "property": "relaxed structure and formation energy", "method": {"name": "r²SCAN+rVV10", "program": "dft", "known_error": "On compounds of Pa to Cm in our tests, with or without rVV10, it missed over 50 measured formation enthalpies by 0.07 to 0.08 eV per atom and 147 volumes by 2.2% on average."}, "notes": ["A learned potential took the relaxation's first steps, and DFT finished it. No distortion of lower symmetry was looked for, except any that an order of spins or orbitals brings, so the crystal may be unstable against one.", "In our tests the cohesive energies of Th to Cm missed by up to 1 eV per atom.", "The formation energy is relative to α-Np, O₂ molecules and F₂ molecules.", "A partly filled 5f shell has several states in r²SCAN, and a calculation can end in one that is up to 0.1 eV per atom above the lowest, with another gap and another ranking of the magnetic orders.", "The moments on neptunium are the spins alone, without the orbital moment, which opposes the spin and is usually as large or larger. The real moments on neptunium, and their order, may be quite different, or they may vanish.", "Neptunium has no stable isotope, so this crystal is radioactive.", "r²SCAN+rVV10 can choose the wrong magnetic order, or give one to a crystal that really has none."], "caution": "Some of these results are doubtful; see the notes after them.", "structure": {"cell": {"a": 4.183, "c": 15.031}, "sites": [["Np", "3a", 0, 0, 0], ["O", "6c", 0, 0, 0.1159], ["F", "6c", 0, 0, 0.3379]], "relaxed_in": "r²SCAN+rVV10", "before_relaxation": {"source": "a calculated one from the Materials Project", "space_group": "R-3m", "cell": {"a": 4.184, "c": 15.879}, "sites": [["Np", "3a", 0, 0, 0], ["O", "6c", 0, 0, 0.1107], ["F", "6c", 0, 0, 0.3336]]}}, "values": {"formation_energy_eV_per_atom": -3.255, "cohesive_energy_eV_per_atom": 5.73, "band_gap_eV": 0.92, "gap_is_direct": false, "least_direct_gap_eV": 1.0, "density_g_per_cm3": 6.72, "volume_Å3_per_atom": 15.18, "magnetic_order": "ferromagnetic", "kind_of_order_is_decided_in_this_method": false, "net_moment_μB_per_formula_unit": 1.0, "dimensions_of_bonding": 2, "is_polar": false, "nearest_neighbours_Å": {"Np–O": 1.74, "Np–F": 2.42}, "neighbours": {"Np": "2 O at 1.74 Å (180° apart) and 6 F at 2.42 Å [distorted NpO₂F₆ hexagonal bipyramid]", "O": "1 Np at 1.74 Å", "F": "3 Np at 2.42 Å"}}, "measured": ["Measured: density 6.41 g/cm³ (calculated from X-ray cell, X-ray diffraction).", "Measured: density 6.4 g/cm³ (hexagonal)."], "notes_on_the_results": {"notes": ["Another state ties with parallel spins, which are shown by convention.", "The lowest orders that were compared lie within 1 meV per magnetic atom of each other, so in this method the crystal would order only below about 10 K, if at all, unless other pairs of spins couple more strongly.", "The strongest bonds, judged by their lengths, form layers, and the shortest contact between those is O–O at 2.86 Å.", "No energy above the hull was calculated in this method.", "The magnetic order is undecided, since the lowest states are too close to rank with confidence.", "The band gap is indirect, from the zone-boundary point k = (0.5, 0, 0.5) to Γ. Both edges of the gap belong to the majority spin. The least direct gap within one spin lies at the zone-boundary point k = (0.5, 0, 0.5). r²SCAN puts the filled 5f levels of neptunium too high and the empty ones too low, so the real gap may be much wider than r²SCAN's, as it was by 1.5 to 2 eV in our tests of three dioxides. Here k is in the reciprocal axes of the conventional cell.", "The gap can differ in other magnetic orders that lie close in energy.", "The f electrons can settle in several states here, and a plain start needn't reach the lowest. So after a first relaxation and search of the magnetic orders, the DFT code searched for it, on coarse settings and with no symmetry imposed. The r²SCAN+rVV10 structure and order were then found again, starting from that search's orbitals. A lower state may still exist, as in a larger cell. Each search of the orbitals was also tried with a negligible U, of 10⁻⁶ eV, which can change where it ends. The crystal isn't compared with competing phases, since their orbitals weren't searched in that way. The ground state wasn't run with spin–orbit coupling."]}, "run_times": {"relaxation_and_ground_state": ["r²SCAN+rVV10 single point, 26 runs: from 8 s (5 atoms, 432 k-points, light settings) to 5.5 min (20 atoms, 60 k-points, spin-polarised) on 4 vCPUs, summing to 32 min.", "r²SCAN+rVV10 single point, 23 runs (spin-polarised): from 14 s (10 atoms, 256 k-points, light settings) to 1.7 min (20 atoms, 128 k-points, light settings) on 16 vCPUs, summing to 15 min.", "r²SCAN+rVV10 relaxation, 13 runs (spin-polarised): from 17 s (5 atoms, 675 k-points, 2 steps) to 4.3 min (20 atoms, 60 k-points, 12 steps) on 16 vCPUs, summing to 18 min.", "r²SCAN+rVV10 relaxation, 4 runs (spin-polarised): from 4.1 min (5 atoms, 245 k-points, 13 steps) to 14 min (10 atoms, 392 k-points, 2 steps) on 4 vCPUs (Intel Xeon), summing to 30 min.", "r²SCAN+rVV10 search for the lowest filling of the orbitals, 6 runs (spin-polarised, light settings): from 13 s (5 atoms, 36 k-points) to 5.3 min (20 atoms, 12 k-points) on 4 vCPUs (Intel Xeon), summing to 11 min.", "r²SCAN+rVV10 single point with band energies, 2 runs (5 atoms, 784 k-points, spin-polarised): 4.0 min (bands at 39 k-points) and 4.6 min (bands at 165 k-points) on 4 vCPUs (Intel Xeon).", "Together these used 14 vCPU-hours."]}}